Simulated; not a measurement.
{"formula": "NiSn3(PO4)4", "space_group": "Pm", "property": "effective masses", "method": {"name": "r²SCAN+U without spin–orbit coupling or phonons, as the bare bands' conductivity masses, averaged over each edge's carriers at 300 K", "program": "The DFT code and BoltzTraP2 26.3.1", "known_error": "We have no test on magnets, whose masses depend strongly on the functional and the U."}, "notes": ["A carrier's mass is the harmonic mean over directions.", "The distance to the next band is the least at one k-point, among the states within 0.1 eV of the edge.", "The moments are held in their order, which a real crystal may have lost at 300 K. Another order, even of nearly the same energy, can halve or double a heavy mass.", "Values are capped at 50 mₑ. A heavier mass is only rough, and the interpolation's noise can make it far too light.", "These masses can depend strongly on the U, and with the same U two codes differed by a quarter in one of our tests. Real carriers in such a crystal may hop as small polarons, which are left out.", "The remaining notes are on the crystal's structure and ground state.", "In our tests on oxides of divalent Mn or Ni, the gap in r²SCAN with a U was mostly too narrow, by up to 1.8 eV.", "r²SCAN+U can choose the wrong magnetic order, or give one to a crystal that really has none."], "structure": {"cell": {"a": 4.98, "b": 6.018, "c": 10.054, "beta": 90.4}, "sites": [["Ni", "1a", 0.0382, 0, -0.0023], ["Sn", "1a", 0.3761, 0, 0.5099], ["Sn", "1b", 0.5359, 0.5, 0.9456], ["Sn", "1b", 0.8743, 0.5, 0.4421], ["P", "1a", 0.5703, 0, 0.8184], ["P", "1a", 0.7839, 0, 0.314], ["P", "1b", 0.1046, 0.5, 0.1227], ["P", "1b", 0.3569, 0.5, 0.6535], ["O", "1a", 0.0597, 0, 0.3842], ["O", "1a", 0.2719, 0, 0.8379], ["O", "1a", 0.6378, 0, 0.6681], ["O", "1a", 0.8114, 0, 0.1665], ["O", "1b", 0.1645, 0.5, 0.268], ["O", "1b", 0.2603, 0.5, 0.7985], ["O", "1b", 0.6568, 0.5, 0.6505], ["O", "1b", 0.7986, 0.5, 0.0972], ["O", "2c", 0.2442, 0.3001, 0.0495], ["O", "2c", 0.2277, 0.2958, 0.5803], ["O", "2c", 0.6082, 0.1933, 0.3749], ["O", "2c", 0.717, 0.2008, 0.8887]], "relaxed_in": "r²SCAN+U (U = 2.4 eV on Ni)", "starting_structure": "a calculated one from the Materials Project"}, "values": {"electron_mass_mₑ": 0.95, "electron_masses_by_direction_mₑ": {"along b": 0.5, "at 22° from the normal to the bc plane": 1.6, "at 5° from [10−1]": 1.9}, "electron_density_of_states_mass_mₑ": 1.1, "effective_density_of_conduction_states_at_300_K_per_cm3": 2.8e+19, "distance_to_the_next_conduction_band_of_its_spin_eV": 0.41, "hole_mass_mₑ": 2.0, "hole_masses_by_direction_mₑ": {"along b": 0.76, "at 3° from a": 6.5, "at 3° from the normal to the ab plane": "over 50"}, "hole_density_of_states_mass_mₑ": 3.7, "effective_density_of_valence_states_at_300_K_per_cm3": 1.8e+20, "distance_to_the_next_valence_band_of_its_spin_eV": 0.39}, "ground_state": {"method": "r²SCAN+U", "program": "dft", "energy_above_hull_meV_per_atom": 113, "magnetic_order": "antiferromagnetic"}, "notes_on_the_results": {"notes": ["Holes: 0.76 mₑ along b, 6.45 at 3° from a and 83 at 3° from the normal to the ab plane, with a harmonic mean of 2.01. Their density-of-states mass, with all bands and valleys, is 3.71 mₑ. At the edge's own wavevector, the next band of its spin lies 0.59 eV lower. Among the states within 0.1 eV of the edge, that vertical distance falls to about 0.39 eV.", "The magnetic cell is twice as large as the crystal's primitive cell. That folds the bands, so the next band can be the same one, brought from another wavevector."]}, "run_times": {"this_property": ["r²SCAN+U single point with band energies, 7 runs (48 atoms, 64 k-points, spin-polarised): from 38 s (bands at 1 k-point) to 8.4 min (bands at 320 k-points) on 16 vCPUs (AMD EPYC), summing to 31 min.", "BoltzTraP2, band interpolation and Boltzmann transport (48 atoms, 8 bands, 616 irreducible k-points): 12 s on 4 vCPUs (Intel Xeon).", "Together these used 8.2 vCPU-hours."]}}